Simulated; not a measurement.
{"formula": "Al2GeO4", "space_group": "Ama2", "property": "Seebeck coefficient against doping and temperature", "of": {"carriers": "electrons"}, "method": {"name": "Boltzmann equation at a constant relaxation time, on HSE06's bands with spin–orbit coupling, as our own script fitted them to its levels and r²SCAN's", "program": "The DFT code and BoltzTraP2 26.3.1", "known_error": "In our only tests with gaps over 1 eV in r²SCAN, on three oxides and TiCoSb, whose gaps reach 2.2 eV, it fell short of all 14 measured coefficients, typically by a third. Our checks add no k-points between the lines that a note describes, so a value can occasionally be off by several times what they show, above all where many bands cross near an edge, as in a supercell."}, "notes": ["Each mass is that of one parabolic band with as many electrons and the same conductivity or Seebeck coefficient.", "The values without an axis are for grains of all orientations side by side.", "While one sign of carrier conducts, the coefficient depends on how the relaxation time changes with energy, and not on its length. The second set of values has scattering in proportion to the density of states, which in doped crystals missed measurements by more, nearly always falling short, and sometimes had the wrong sign.", "Doping only moves the Fermi level in the static crystal's bands, which is crude at 10²¹ per cm³. Phonon drag and polarons are left out, and whether the crystal can be so doped or so heated isn't calculated.", "The remaining notes are on the crystal's structure and ground state.", "The gap in r²SCAN is typically 20 to 30% too narrow, by our tests."], "structure": {"cell": {"a": 8.102, "b": 9.571, "c": 4.963}, "sites": [["Al", "8c", 0.0522, 0.1677, 0], ["Ge", "4b", 0.25, 0.0825, 0.4914], ["O", "4a", 0, 0, 0.0708], ["O", "4b", 0.25, 0.1882, 0.1622], ["O", "8c", 0.0763, 0.2042, 0.6511]], "relaxed_in": "r²SCAN", "starting_structure": "a guess, made by putting other elements into another crystal's structure, and relaxing or resizing it with learned potentials"}, "values": {"net_doping_per_cm3": [1e+18, 1e+19, 1e+20, 1e+21], "seebeck_coefficient_microvolt_per_K": {"300 K": [-504, -310, -155, -70], "600 K": [-649, -452, -267, -114], "900 K": [-717, -519, -325, -146]}, "seebeck_coefficient_with_scattering_by_density_of_states_microvolt_per_K": {"300 K": [-434, -240, -67, -42], "600 K": [-538, -341, -156, -57], "900 K": [-612, -415, -224, -81]}, "seebeck_coefficient_by_axis_microvolt_per_K": {"a": {"300 K": [-508, -314, -161, -72], "600 K": [-656, -460, -274, -118], "900 K": [-722, -524, -329, -148]}, "b": {"300 K": [-494, -300, -135, -51], "600 K": [-617, -420, -235, -99], "900 K": [-692, -494, -301, -138]}, "c": {"300 K": [-512, -319, -170, -80], "600 K": [-670, -473, -287, -120], "900 K": [-730, -532, -336, -149]}}, "conductivity_over_relaxation_time_1e18_per_ohm_m_s": {"300 K": [0.028, 0.28, 2.7, 23], "600 K": [0.025, 0.25, 2.4, 21], "900 K": [0.022, 0.22, 2.1, 19]}, "conductivity_over_relaxation_time_by_axis_1e18_per_ohm_m_s": {"a": {"300 K": [0.03, 0.3, 2.9, 27], "600 K": [0.028, 0.28, 2.7, 25], "900 K": [0.025, 0.25, 2.5, 22]}, "b": {"300 K": [0.031, 0.31, 2.8, 15], "600 K": [0.023, 0.22, 2.1, 14], "900 K": [0.017, 0.17, 1.6, 13]}, "c": {"300 K": [0.025, 0.25, 2.4, 27], "600 K": [0.025, 0.25, 2.5, 25], "900 K": [0.023, 0.23, 2.3, 22]}}, "fermi_level_above_the_conduction_band_bottom_eV": {"300 K": [-0.08, -0.02, 0.06, 0.21], "600 K": [-0.24, -0.12, 0.01, 0.19], "900 K": [-0.43, -0.25, -0.06, 0.16]}, "conductivity_mass_in_electron_masses": {"300 K": [0.99, 1.0, 1.0, 1.2], "600 K": [1.1, 1.1, 1.2, 1.3], "900 K": [1.3, 1.3, 1.3, 1.5]}, "seebeck_mass_in_electron_masses": {"300 K": [1.1, 1.1, 1.4, 2.4], "600 K": [1.7, 1.7, 1.8, 2.1], "900 K": [1.9, 1.9, 1.9, 2.0]}, "highest_power_factor_over_relaxation_time_1e10_W_per_m_K2_s": {"300 K": 12, "600 K": 29, "900 K": 41}, "doping_at_that_power_factor_per_cm3": {"300 K": 7e+20, "600 K": 7e+20, "900 K": 8e+20}, "seebeck_coefficient_at_that_power_factor_microvolt_per_K": {"300 K": -89, "600 K": -142, "900 K": -166}, "with_a_coefficient_of_at_least_100_microvolt_per_K": {"highest_power_factor_over_relaxation_time_1e10_W_per_m_K2_s": {"300 K": 12}, "doping_at_that_power_factor_per_cm3": {"300 K": 5e+20}, "seebeck_coefficient_at_that_power_factor_microvolt_per_K": {"300 K": -101}}, "gap_of_these_bands_eV": 5.31}, "ground_state": {"method": "r²SCAN", "program": "dft", "energy_above_hull_meV_per_atom": 139, "magnetic_order": "none"}, "notes_on_the_results": {"notes": ["The bands are r²SCAN's, corrected by a fit to HSE06's own levels at 49 k-points. Near the edges the fit misses a point that is left out of it by about 1 meV, on average.", "The bands have a gap of 5.31 eV, against a gap of 4.59 eV in r²SCAN with spin–orbit coupling.", "Within 0.3 eV of their bottom, the conduction bands have minima at Γ (one valley) and at the zone-boundary point k = (0, 0.5, 0.5) (2 valleys, 0.11 eV higher). Here k is in the reciprocal axes of the conventional cell. Valleys with a barrier of under 15 meV between them count as one. Where two bands cross, the interpolation can make the crossing look like a valley.", "The sums count the calculated bands' states within 1.2 eV of the band edges, with BoltzTraP2's limit on the Fermi function's argument (fd._FD_XMAX) set to 60. For the second set, our script finds the mean squared velocity at each energy in bins of 0.005 meV, on up to eight randomly shifted k-meshes.", "BoltzTraP2 interpolated the bands from 486 k-points that symmetry leaves distinct, and misses further points near the edges by about 1 meV. The crystal's lattice planes lie up to 8.1 Å apart, so each k-point near a band edge was put on a line of 16 across the zone, at right angles to those planes. As a check, the sums were repeated with lines of half as many, and with a Fourier series that is smoother from one line to the next, each time with other random shifts. That changes the given tables of Seebeck coefficients and conductivities by 2% or less, with a coefficient's size taken as at least 86 μV/K and at most 500.", "The highest power factor is sought among the dopings of 10¹⁷ to 10²¹ per cm³ that give the coefficient the carriers' own sign, and leave the Fermi level within 0.5 eV of the gap. At 300 K its coefficient is under 100 μV/K in size, so the carriers' own conduction of heat would leave a poor thermoelectric."]}, "run_times": {"this_property": ["r²SCAN+SOC single point with band energies, 4 runs (14 atoms, 48 k-points): from 8 s (bands at 9 k-points) to 38 s (bands at 145 k-points) on 16 vCPUs (AMD EPYC), summing to 76 s.", "Gaussian-process model of a hybrid's correction to the bands, 3 runs: 1 to 2 s each on 4 vCPUs (AMD EPYC), summing to 4 s.", "HSE06+SOC single point with band energies, 2 runs (14 atoms, 24 k-points, light settings): 1.9 min (bands at 17 k-points) and 1.9 min (bands at 21 k-points) on 16 vCPUs (AMD EPYC).", "r²SCAN+SOC single point with band energies, 3 runs (14 atoms, 48 k-points): from 47 s to 1.8 min (both of those: bands at 110 k-points) on 16 vCPUs (Intel Xeon), summing to 3.4 min.", "BoltzTraP2, band interpolation and Boltzmann transport, 3 runs (14 atoms, 10 bands): from 31 s (252 irreducible k-points) to 37 s (486 irreducible k-points) on 4 vCPUs (Intel Xeon), summing to 99 s.", "BoltzTraP2, band interpolation and search for valleys (14 atoms, 10 bands, 161 irreducible k-points): 3 s on 4 vCPUs (Intel Xeon).", "Together these used 2.4 vCPU-hours."]}}